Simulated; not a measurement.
{"material": "amorphous Si₀.₈Al₀.₂O₁.₆₃N₀.₁₈ on 4H-SiC", "family": "amorphous insulators on GaN and silicon carbide", "design": {"channel": "4H-SiC", "host": "Si", "guest": "Al", "share": 0.2, "nitrogen": 0.1}, "what": "one periodic stack of amorphous Si₀.₈Al₀.₂O₁.₆₃N₀.₁₈ and 4H-SiC(0001), with two interfaces", "formula": "Al8C120H24N8O76Si152", "method": "Quenched from the melt with the learned potential PET-MAD, and partly relaxed in r²SCAN with the channel's inner planes held. The barriers use this stack's line-up, HSE06 edges for the channel, and dielectric-dependent PBE0 edges for the vibrating glass. The channel is two mirrored halves, whose backs are capped with hydrogen and face each other across a gap.", "check_against_measurements": {"summary": "Barriers for holes were compared with 18 photoemission values from three groups, mostly of simple oxides on GaN. A change of insulator within one group's values was 0.63 eV off, against 1.03 eV for predicting no change, but among the metal oxides alone it was hardly better than predicting no change. Barriers for electrons failed the same check (1.6 eV off, no better than no change), and oxynitrides, the interface's own dipole and the other properties are unchecked.", "properties": {"barrier for holes": {"bar": "missed, with an error in a change of 0.63 eV, where 0.5 was allowed and predicting no change gives 1.03", "least_change_taken_as_resolved": "0.65 eV"}}, "failed": {"barrier for electrons": "an error in a change of 1.63 eV, against a bar of 0.50 and 1.60 for predicting no change"}}, "known_limit": "Against 12 measured cases on GaN and SiC, ten of this method's conduction edges were within about 0.8 eV, as often high as low. MgO's was about 3 eV too low, and that of an oxide of Al and Ti 1.5 eV too high. So a change in the barrier for electrons between insulators was no better than predicting none.", "caveats": ["By our own rule, a cell is partly crystallised if its cations' strongest Bragg peak is over half a perfect crystal's. Glassy ones have 0.15 to 0.4 of it, and some lie between.", "The hybrid's gaps of these glasses can miss those of real films by about 2 eV either way. Silica's is 9.9 eV against a measured 8.9 (Afanas'ev and Stesmans, 2000), and MgO's barriers on GaN are 2.3 eV for holes and 0.1 for electrons, against a measured 1.2 and 2.8 (Supardan and colleagues, 2019)."], "against_photoemission": "This very pair wasn't compared. In the check's SiO₂ on 4H-SiC, the insulator's conduction edge over the channel's valence edge is 0.13 eV above one group's measured value, and the barrier for holes is 0.88 eV above one group's measured value. Nitrogen moves the valence edge, and this design may miss by another amount.", "quench_ps": 13.8, "partly_crystallised": false, "strongest_bragg_peak_of_the_cations": 0.189, "barriers_ev": {"electrons": 3.409, "holes": 1.673}, "r2scan_gap_at_one_k_point_ev": 0.107, "largest_force_left_ev_angstrom": 0.105, "structure_from_learned_potential": {"lattice_angstrom": [[9.228, 5.328, 0.0], [-9.228, 5.328, 0.0], [0.0, 0.0, 47.258]], "sites_fractional": [["Si", 0.9967, 0.5023, 0.5818], ["Si", 0.1654, 0.8473, 0.5831], ["Si", 0.0004, 0.01, 0.5779], ["Si", 0.1688, 0.3441, 0.5785], ["Si", 0.3335, 0.6791, 0.5802], ["Si", 0.3349, 0.1784, 0.5801], ["Si", 0.4979, 0.5069, 0.579], ["Si", 0.6658, 0.8411, 0.5788], ["Si", 0.5006, 0.0068, 0.5723], ["Si", 0.6611, 0.341, 0.5812], ["Si", 0.8293, 0.6773, 0.5831], ["Si", 0.8371, 0.1718, 0.5802], ["C", 0.1626, 0.6749, 0.5691], ["C", 0.3333, 0.0084, 0.5676], ["C", 0.1697, 0.1744, 0.5657], ["C", 0.3345, 0.5116, 0.5665], ["C", 0.4997, 0.8404, 0.5648], ["C", 0.4986, 0.3393, 0.5657], ["C", 0.6659, 0.6727, 0.5669], ["C", 0.8328, 0.0055, 0.5656], ["C", 0.6689, 0.1754, 0.5683], ["C", 0.8309, 0.5073, 0.5694], ["C", 0.9977, 0.8389, 0.5679], ["C", 0.9989, 0.3402, 0.566], ["Si", 0.165, 0.6676, 0.5278], ["Si", 0.3323, 0.0009, 0.5262], ["Si", 0.1676, 0.1682, 0.5262], ["Si", 0.3334, 0.5021, 0.5266], ["Si", 0.4999, 0.8337, 0.5253], ["Si", 0.4996, 0.3344, 0.5263], ["Si", 0.6672, 0.6675, 0.5268], ["Si", 0.8337, 0.0009, 0.5262], ["Si", 0.668, 0.1689, 0.5263], ["Si", 0.8329, 0.5019, 0.5278], ["Si", 0.9989, 0.833, 0.5273], ["Si", 1.0, 0.3348, 0.5266], ["C", 0.1667, 0.5, 0.5134], ["C", 0.3333, 0.8333, 0.5134], ["C", 0.1667, 1.0, 0.5134], ["C", 0.3333, 0.3333, 0.5134], ["C", 0.5, 0.6667, 0.5134], ["C", 0.5, 0.1667, 0.5134], ["C", 0.6667, 0.5, 0.5134], ["C", 0.8333, 0.8333, 0.5134], ["C", 0.6667, 1.0, 0.5134], ["C", 0.8333, 0.3333, 0.5134], ["C", 0.0, 0.6667, 0.5134], ["C", 0.0, 0.1667, 0.5134], ["Si", 0.1667, 0.5, 0.4733], ["Si", 0.3333, 0.8333, 0.4733], ["Si", 0.1667, 1.0, 0.4733], ["Si", 0.3333, 0.3333, 0.4733], ["Si", 0.5, 0.6667, 0.4733], ["Si", 0.5, 0.1667, 0.4733], ["Si", 0.6667, 0.5, 0.4733], ["Si", 0.8333, 0.8333, 0.4733], ["Si", 0.6667, 1.0, 0.4733], ["Si", 0.8333, 0.3333, 0.4733], ["Si", 0.0, 0.6667, 0.4733], ["Si", 0.0, 0.1667, 0.4733], ["C", 0.1667, 0.6667, 0.46], ["C", 0.3333, 0.0, 0.46], ["C", 0.1667, 0.1667, 0.46], ["C", 0.3333, 0.5, 0.46], ["C", 0.5, 0.8333, 0.46], ["C", 0.5, 0.3333, 0.46], ["C", 0.6667, 0.6667, 0.46], ["C", 0.8333, 0.0, 0.46], ["C", 0.6667, 0.1667, 0.46], ["C", 0.8333, 0.5, 0.46], ["C", 0.0, 0.8333, 0.46], ["C", 0.0, 0.3333, 0.46], ["Si", 0.1667, 0.6667, 0.42], ["Si", 0.3333, 0.0, 0.42], ["Si", 0.1667, 0.1667, 0.42], ["Si", 0.3333, 0.5, 0.42], ["Si", 0.5, 0.8333, 0.42], ["Si", 0.5, 0.3333, 0.42], ["Si", 0.6667, 0.6667, 0.42], ["Si", 0.8333, 0.0, 0.42], ["Si", 0.6667, 0.1667, 0.42], ["Si", 0.8333, 0.5, 0.42], ["Si", 0.0, 0.8333, 0.42], ["Si", 0.0, 0.3333, 0.42], ["C", 1.0, 0.5, 0.4068], ["C", 0.1667, 0.8333, 0.4068], ["C", 0.0, 0.0, 0.4068], ["C", 0.1667, 0.3333, 0.4068], ["C", 0.3333, 0.6667, 0.4068], ["C", 0.3333, 0.1667, 0.4068], ["C", 0.5, 0.5, 0.4068], ["C", 0.6667, 0.8333, 0.4068], ["C", 0.5, 1.0, 0.4068], ["C", 0.6667, 0.3333, 0.4068], ["C", 0.8333, 0.6667, 0.4068], ["C", 0.8333, 0.1667, 0.4068], ["Si", 1.0, 0.5, 0.3668], ["Si", 0.1667, 0.8333, 0.3668], ["Si", 0.0, 0.0, 0.3668], ["Si", 0.1667, 0.3333, 0.3668], ["Si", 0.3333, 0.6667, 0.3668], ["Si", 0.3333, 0.1667, 0.3668], ["Si", 0.5, 0.5, 0.3668], ["Si", 0.6667, 0.8333, 0.3668], ["Si", 0.5, 1.0, 0.3668], ["Si", 0.6667, 0.3333, 0.3668], ["Si", 0.8333, 0.6667, 0.3668], ["Si", 0.8333, 0.1667, 0.3668], ["C", 0.1667, 0.6667, 0.3534], ["C", 0.3333, 0.0, 0.3534], ["C", 0.1667, 0.1667, 0.3534], ["C", 0.3333, 0.5, 0.3534], ["C", 0.5, 0.8333, 0.3534], ["C", 0.5, 0.3333, 0.3534], ["C", 0.6667, 0.6667, 0.3534], ["C", 0.8333, 0.0, 0.3534], ["C", 0.6667, 0.1667, 0.3534], ["C", 0.8333, 0.5, 0.3534], ["C", 0.0, 0.8333, 0.3534], ["C", 0.0, 0.3333, 0.3534], ["H", 0.1667, 0.6667, 0.3308], ["H", 0.3333, 0.0, 0.3308], ["H", 0.1667, 0.1667, 0.3308], ["H", 0.3333, 0.5, 0.3308], ["H", 0.5, 0.8333, 0.3308], ["H", 0.5, 0.3333, 0.3308], ["H", 0.6667, 0.6667, 0.3308], ["H", 0.8333, 0.0, 0.3308], ["H", 0.6667, 0.1667, 0.3308], ["H", 0.8333, 0.5, 0.3308], ["H", 0.0, 0.8333, 0.3308], ["H", 0.0, 0.3333, 0.3308], ["Si", 0.0016, 0.4988, 0.9988], ["Si", 0.1672, 0.8335, 0.0029], ["Si", 0.0047, 0.0027, 0.0008], ["Si", 0.1671, 0.3292, 0.9985], ["Si", 0.3329, 0.6707, 0.999], ["Si", 0.3355, 0.1699, 0.0016], ["Si", 0.5054, 0.5, 0.0014], ["Si", 0.6666, 0.8346, 0.0004], ["Si", 0.4963, 0.9979, 0.9993], ["Si", 0.6676, 0.3339, 0.0008], ["Si", 0.84, 0.6721, 0.0009], ["Si", 0.8418, 0.17, 0.9977], ["C", 0.1664, 0.6648, 0.0138], ["C", 0.3352, 0.0026, 0.0141], ["C", 0.1695, 0.1682, 0.0143], ["C", 0.336, 0.5017, 0.0106], ["C", 0.5, 0.8344, 0.0132], ["C", 0.5028, 0.3348, 0.0148], ["C", 0.6704, 0.6679, 0.0133], ["C", 0.8352, 0.0023, 0.0124], ["C", 0.6696, 0.1656, 0.0109], ["C", 0.8355, 0.5021, 0.0124], ["C", 0.0013, 0.8349, 0.0146], ["C", 0.003, 0.3341, 0.0129], ["Si", 0.1665, 0.6656, 0.0535], ["Si", 0.3339, 0.0007, 0.0538], ["Si", 0.1669, 0.167, 0.0536], ["Si", 0.3333, 0.5003, 0.0526], ["Si", 0.4997, 0.8337, 0.0532], ["Si", 0.5004, 0.3337, 0.0542], ["Si", 0.6675, 0.6667, 0.0536], ["Si", 0.8337, 0.0013, 0.0529], ["Si", 0.6675, 0.166, 0.0526], ["Si", 0.8339, 0.5006, 0.0531], ["Si", 0.9999, 0.8335, 0.0541], ["Si", 0.0004, 0.3331, 0.0528], ["C", 0.1667, 0.5, 0.0665], ["C", 0.3333, 0.8333, 0.0665], ["C", 0.1667, 1.0, 0.0665], ["C", 0.3333, 0.3333, 0.0665], ["C", 0.5, 0.6667, 0.0665], ["C", 0.5, 0.1667, 0.0665], ["C", 0.6667, 0.5, 0.0665], ["C", 0.8333, 0.8333, 0.0665], ["C", 0.6667, 1.0, 0.0665], ["C", 0.8333, 0.3333, 0.0665], ["C", 0.0, 0.6667, 0.0665], ["C", 0.0, 0.1667, 0.0665], ["Si", 0.1667, 0.5, 0.1066], ["Si", 0.3333, 0.8333, 0.1066], ["Si", 0.1667, 1.0, 0.1066], ["Si", 0.3333, 0.3333, 0.1066], ["Si", 0.5, 0.6667, 0.1066], ["Si", 0.5, 0.1667, 0.1066], ["Si", 0.6667, 0.5, 0.1066], ["Si", 0.8333, 0.8333, 0.1066], ["Si", 0.6667, 1.0, 0.1066], ["Si", 0.8333, 0.3333, 0.1066], ["Si", 0.0, 0.6667, 0.1066], ["Si", 0.0, 0.1667, 0.1066], ["C", 0.1667, 0.6667, 0.1199], ["C", 0.3333, 0.0, 0.1199], ["C", 0.1667, 0.1667, 0.1199], ["C", 0.3333, 0.5, 0.1199], ["C", 0.5, 0.8333, 0.1199], ["C", 0.5, 0.3333, 0.1199], ["C", 0.6667, 0.6667, 0.1199], ["C", 0.8333, 0.0, 0.1199], ["C", 0.6667, 0.1667, 0.1199], ["C", 0.8333, 0.5, 0.1199], ["C", 0.0, 0.8333, 0.1199], ["C", 0.0, 0.3333, 0.1199], ["Si", 0.1667, 0.6667, 0.1598], ["Si", 0.3333, 0.0, 0.1598], ["Si", 0.1667, 0.1667, 0.1598], ["Si", 0.3333, 0.5, 0.1598], ["Si", 0.5, 0.8333, 0.1598], ["Si", 0.5, 0.3333, 0.1598], ["Si", 0.6667, 0.6667, 0.1598], ["Si", 0.8333, 0.0, 0.1598], ["Si", 0.6667, 0.1667, 0.1598], ["Si", 0.8333, 0.5, 0.1598], ["Si", 0.0, 0.8333, 0.1598], ["Si", 0.0, 0.3333, 0.1598], ["C", 1.0, 0.5, 0.173], ["C", 0.1667, 0.8333, 0.173], ["C", 0.0, 0.0, 0.173], ["C", 0.1667, 0.3333, 0.173], ["C", 0.3333, 0.6667, 0.173], ["C", 0.3333, 0.1667, 0.173], ["C", 0.5, 0.5, 0.173], ["C", 0.6667, 0.8333, 0.173], ["C", 0.5, 1.0, 0.173], ["C", 0.6667, 0.3333, 0.173], ["C", 0.8333, 0.6667, 0.173], ["C", 0.8333, 0.1667, 0.173], ["Si", 1.0, 0.5, 0.2131], ["Si", 0.1667, 0.8333, 0.2131], ["Si", 0.0, 0.0, 0.2131], ["Si", 0.1667, 0.3333, 0.2131], ["Si", 0.3333, 0.6667, 0.2131], ["Si", 0.3333, 0.1667, 0.2131], ["Si", 0.5, 0.5, 0.2131], ["Si", 0.6667, 0.8333, 0.2131], ["Si", 0.5, 1.0, 0.2131], ["Si", 0.6667, 0.3333, 0.2131], ["Si", 0.8333, 0.6667, 0.2131], ["Si", 0.8333, 0.1667, 0.2131], ["C", 0.1667, 0.6667, 0.2265], ["C", 0.3333, 0.0, 0.2265], ["C", 0.1667, 0.1667, 0.2265], ["C", 0.3333, 0.5, 0.2265], ["C", 0.5, 0.8333, 0.2265], ["C", 0.5, 0.3333, 0.2265], ["C", 0.6667, 0.6667, 0.2265], ["C", 0.8333, 0.0, 0.2265], ["C", 0.6667, 0.1667, 0.2265], ["C", 0.8333, 0.5, 0.2265], ["C", 0.0, 0.8333, 0.2265], ["C", 0.0, 0.3333, 0.2265], ["H", 0.1667, 0.6667, 0.2491], ["H", 0.3333, 0.0, 0.2491], ["H", 0.1667, 0.1667, 0.2491], ["H", 0.3333, 0.5, 0.2491], ["H", 0.5, 0.8333, 0.2491], ["H", 0.5, 0.3333, 0.2491], ["H", 0.6667, 0.6667, 0.2491], ["H", 0.8333, 0.0, 0.2491], ["H", 0.6667, 0.1667, 0.2491], ["H", 0.8333, 0.5, 0.2491], ["H", 0.0, 0.8333, 0.2491], ["H", 0.0, 0.3333, 0.2491], ["O", 0.8184, 0.6912, 0.6182], ["Si", 0.531, 0.9969, 0.6828], ["O", 0.2265, 0.535, 0.8765], ["O", 0.5518, 0.9821, 0.6493], ["O", 0.8708, 0.1835, 0.962], ["O", 0.3797, 0.7468, 0.839], ["Al", 0.1266, 0.0057, 0.6368], ["O", 0.1054, 0.777, 0.8735], ["O", 0.7385, 0.908, 0.8789], ["N", 0.0155, 0.9996, 0.9649], ["Al", 0.4648, 0.2222, 0.8878], ["Si", 0.3582, 0.6016, 0.8532], ["O", 0.3222, 0.6946, 0.9645], ["O", 0.742, 0.1449, 0.7954], ["O", 0.2729, 0.6395, 0.7906], ["Si", 0.8927, 0.5297, 0.7552], ["Si", 0.1248, 0.2842, 0.679], ["O", 0.853, 0.1701, 0.6139], ["Al", 0.9218, 0.3477, 0.9399], ["O", 0.1947, 0.8874, 0.7329], ["Si", 0.9118, 0.9614, 0.8854], ["N", 0.8193, 0.5855, 0.7789], ["O", 0.9531, 0.0528, 0.9134], ["O", 0.3546, 0.7151, 0.6133], ["O", 0.2668, 0.6767, 0.7087], ["O", 0.9821, 0.4847, 0.6167], ["O", 0.5037, 0.3784, 0.6621], ["O", 0.2592, 0.8787, 0.815], ["O", 0.9308, 0.1685, 0.759], ["O", 0.0123, 0.3104, 0.6574], ["Si", 0.4754, 0.4602, 0.8449], ["O", 0.2354, 0.1208, 0.827], ["O", 0.4936, 0.4869, 0.6135], ["O", 0.6129, 0.382, 0.7175], ["O", 0.1762, 0.5903, 0.6565], ["O", 0.1324, 0.1148, 0.7436], ["O", 0.5364, 0.4951, 0.9648], ["Si", 0.3173, 0.0512, 0.8087], ["O", 0.3056, 0.0513, 0.8885], ["Si", 0.0301, 0.8599, 0.9526], ["Si", 0.5445, 0.2116, 0.7241], ["O", 0.045, 0.2303, 0.7083], ["N", 0.6289, 0.2631, 0.8684], ["O", 0.1302, 0.1665, 0.6574], ["Al", 0.5969, 0.4841, 0.6919], ["O", 0.4599, 0.9742, 0.9648], ["Si", 0.5998, 0.7653, 0.6865], ["O", 0.1837, 0.4043, 0.7526], ["O", 0.7883, 0.387, 0.8211], ["O", 0.0769, 0.7365, 0.6877], ["Si", 0.876, 0.2628, 0.7769], ["Si", 0.7959, 0.362, 0.8841], ["O", 0.9889, 0.4867, 0.9647], ["Si", 0.9183, 0.5991, 0.6909], ["Si", 0.1983, 0.8876, 0.8988], ["Si", 0.2453, 0.0541, 0.7434], ["O", 0.361, 0.1996, 0.9671], ["O", 0.3763, 0.2995, 0.8653], ["Si", 0.5742, 0.0842, 0.7853], ["O", 0.6492, 0.3314, 0.9662], ["Al", 0.0154, 0.1946, 0.6285], ["O", 0.2944, 0.8376, 0.918], ["N", 0.5021, 0.1449, 0.8131], ["Si", 0.8315, 0.7543, 0.6506], ["Si", 0.784, 0.5367, 0.8116], ["O", 0.0706, 0.589, 0.7562], ["Si", 0.1947, 0.1706, 0.8561], ["Si", 0.6687, 0.7321, 0.8842], ["Si", 0.4941, 0.3499, 0.6292], ["Si", 0.2236, 0.8084, 0.7064], ["Si", 0.3116, 0.8331, 0.9519], ["N", 0.5252, 0.6176, 0.8646], ["O", 0.8506, 0.5366, 0.8835], ["O", 0.2795, 0.0604, 0.7765], ["O", 0.6513, 0.843, 0.6123], ["O", 0.1222, 0.2665, 0.8651], ["O", 0.0199, 0.3859, 0.7941], ["O", 0.491, 0.9071, 0.7907], ["O", 0.157, 0.3043, 0.9648], ["O", 0.3457, 0.1962, 0.6162], ["O", 0.6456, 0.6757, 0.9158], ["Al", 0.6741, 0.6775, 0.9506], ["O", 0.4965, 0.3179, 0.9191], ["O", 0.9345, 0.3555, 0.8702], ["O", 0.7865, 0.3221, 0.9171], ["O", 0.7892, 0.6182, 0.6742], ["O", 0.1643, 0.3408, 0.6122], ["O", 0.3556, 0.923, 0.687], ["O", 0.8936, 0.6684, 0.8337], ["O", 0.6301, 0.3362, 0.6156], ["O", 0.0129, 0.0359, 0.6126], ["O", 0.174, 0.8953, 0.616], ["O", 0.9897, 0.8785, 0.6576], ["Si", 0.5072, 0.3265, 0.9521], ["O", 0.2677, 0.4405, 0.6843], ["Si", 0.3476, 0.7929, 0.8076], ["O", 0.5982, 0.1551, 0.696], ["Si", 0.2868, 0.6006, 0.6806], ["N", 0.1616, 0.832, 0.9667], ["O", 0.6557, 0.8119, 0.9665], ["O", 0.369, 0.1577, 0.7215], ["O", 0.8541, 0.7049, 0.9637], ["O", 0.8342, 0.3536, 0.755], ["Si", 0.0837, 0.374, 0.8828], ["Al", 0.508, 0.8185, 0.6335], ["Al", 0.0196, 0.1556, 0.9446], ["O", 0.8775, 0.5782, 0.7231], ["O", 0.0639, 0.8707, 0.9192], ["O", 0.9066, 0.4656, 0.6725], ["O", 0.7198, 0.8067, 0.6617], ["N", 0.6018, 0.4472, 0.8273], ["N", 0.5577, 0.1344, 0.7535], ["Si", 0.6213, 0.2923, 0.8325], ["O", 0.5998, 0.9051, 0.6994], ["O", 0.0522, 0.0141, 0.8654], ["Si", 0.9334, 0.6848, 0.8664], ["O", 0.3394, 0.4715, 0.8313], ["Si", 0.0153, 0.4647, 0.649], ["Si", 0.0806, 0.2333, 0.742], ["Si", 0.1429, 0.5078, 0.773], ["O", 0.5757, 0.6287, 0.704], ["O", 0.0534, 0.3356, 0.917], ["O", 0.8504, 0.7732, 0.8802], ["O", 0.449, 0.7, 0.6656]]}, "structure_after_r2scan": {"lattice_angstrom": [[9.228, 5.328, 0.0], [-9.228, 5.328, 0.0], [0.0, 0.0, 47.258]], "sites_fractional": [["Si", 0.998, 0.4963, 0.582], ["Si", 0.1661, 0.8418, 0.5828], ["Si", 0.9997, 0.0026, 0.5778], ["Si", 0.1679, 0.3371, 0.5788], ["Si", 0.3346, 0.673, 0.5806], ["Si", 0.3357, 0.1735, 0.58], ["Si", 0.4987, 0.5011, 0.5795], ["Si", 0.6664, 0.8351, 0.579], ["Si", 0.5008, 0.0015, 0.5735], ["Si", 0.6624, 0.3358, 0.5809], ["Si", 0.8294, 0.6696, 0.583], ["Si", 0.8374, 0.1664, 0.58], ["C", 0.1639, 0.6699, 0.5693], ["C", 0.3336, 0.0038, 0.5673], ["C", 0.1689, 0.1686, 0.5658], ["C", 0.3344, 0.5053, 0.5668], ["C", 0.5001, 0.8355, 0.565], ["C", 0.4997, 0.3354, 0.5655], ["C", 0.6663, 0.6673, 0.567], ["C", 0.8328, 0.0001, 0.5655], ["C", 0.6694, 0.1708, 0.5679], ["C", 0.8326, 0.5024, 0.5693], ["C", 0.9974, 0.8329, 0.5677], ["C", 0.9997, 0.3357, 0.5659], ["Si", 0.1653, 0.6668, 0.528], ["Si", 0.3328, 0.0003, 0.5264], ["Si", 0.1676, 0.1674, 0.5264], ["Si", 0.3334, 0.501, 0.5269], ["Si", 0.4999, 0.8333, 0.5256], ["Si", 0.4997, 0.3338, 0.5264], ["Si", 0.6672, 0.6665, 0.527], ["Si", 0.8335, 0.9999, 0.5263], ["Si", 0.6677, 0.1678, 0.5265], ["Si", 0.8331, 0.501, 0.5279], ["Si", 0.9987, 0.8319, 0.5273], ["Si", 0.0001, 0.3339, 0.5267], ["C", 0.1667, 0.5, 0.5134], ["C", 0.3333, 0.8333, 0.5134], ["C", 0.1667, 1.0, 0.5134], ["C", 0.3333, 0.3333, 0.5134], ["C", 0.5, 0.6667, 0.5134], ["C", 0.5, 0.1667, 0.5134], ["C", 0.6667, 0.5, 0.5134], ["C", 0.8333, 0.8333, 0.5134], ["C", 0.6667, 1.0, 0.5134], ["C", 0.8333, 0.3333, 0.5134], ["C", 0.0, 0.6667, 0.5134], ["C", 0.0, 0.1667, 0.5134], ["Si", 0.1667, 0.5, 0.4733], ["Si", 0.3333, 0.8333, 0.4733], ["Si", 0.1667, 1.0, 0.4733], ["Si", 0.3333, 0.3333, 0.4733], ["Si", 0.5, 0.6667, 0.4733], ["Si", 0.5, 0.1667, 0.4733], ["Si", 0.6667, 0.5, 0.4733], ["Si", 0.8333, 0.8333, 0.4733], ["Si", 0.6667, 1.0, 0.4733], ["Si", 0.8333, 0.3333, 0.4733], ["Si", 0.0, 0.6667, 0.4733], ["Si", 0.0, 0.1667, 0.4733], ["C", 0.1667, 0.6667, 0.46], ["C", 0.3333, 0.0, 0.46], ["C", 0.1667, 0.1667, 0.46], ["C", 0.3333, 0.5, 0.46], ["C", 0.5, 0.8333, 0.46], ["C", 0.5, 0.3333, 0.46], ["C", 0.6667, 0.6667, 0.46], ["C", 0.8333, 0.0, 0.46], ["C", 0.6667, 0.1667, 0.46], ["C", 0.8333, 0.5, 0.46], ["C", 0.0, 0.8333, 0.46], ["C", 0.0, 0.3333, 0.46], ["Si", 0.1667, 0.6667, 0.42], ["Si", 0.3333, 0.0, 0.42], ["Si", 0.1667, 0.1667, 0.42], ["Si", 0.3333, 0.5, 0.42], ["Si", 0.5, 0.8333, 0.42], ["Si", 0.5, 0.3333, 0.42], ["Si", 0.6667, 0.6667, 0.42], ["Si", 0.8333, 0.0, 0.42], ["Si", 0.6667, 0.1667, 0.42], ["Si", 0.8333, 0.5, 0.42], ["Si", 0.0, 0.8333, 0.42], ["Si", 0.0, 0.3333, 0.42], ["C", 1.0, 0.5, 0.4068], ["C", 0.1667, 0.8333, 0.4068], ["C", 0.0, 0.0, 0.4068], ["C", 0.1667, 0.3333, 0.4068], ["C", 0.3333, 0.6667, 0.4068], ["C", 0.3333, 0.1667, 0.4068], ["C", 0.5, 0.5, 0.4068], ["C", 0.6667, 0.8333, 0.4068], ["C", 0.5, 1.0, 0.4068], ["C", 0.6667, 0.3333, 0.4068], ["C", 0.8333, 0.6667, 0.4068], ["C", 0.8333, 0.1667, 0.4068], ["Si", 1.0, 0.5, 0.3668], ["Si", 0.1667, 0.8333, 0.3668], ["Si", 0.0, 0.0, 0.3668], ["Si", 0.1667, 0.3333, 0.3668], ["Si", 0.3333, 0.6667, 0.3668], ["Si", 0.3333, 0.1667, 0.3668], ["Si", 0.5, 0.5, 0.3668], ["Si", 0.6667, 0.8333, 0.3668], ["Si", 0.5, 1.0, 0.3668], ["Si", 0.6667, 0.3333, 0.3668], ["Si", 0.8333, 0.6667, 0.3668], ["Si", 0.8333, 0.1667, 0.3668], ["C", 0.1667, 0.6667, 0.3534], ["C", 0.3333, 0.0, 0.3534], ["C", 0.1667, 0.1667, 0.3534], ["C", 0.3333, 0.5, 0.3534], ["C", 0.5, 0.8333, 0.3534], ["C", 0.5, 0.3333, 0.3534], ["C", 0.6667, 0.6667, 0.3534], ["C", 0.8333, 0.0, 0.3534], ["C", 0.6667, 0.1667, 0.3534], ["C", 0.8333, 0.5, 0.3534], ["C", 0.0, 0.8333, 0.3534], ["C", 0.0, 0.3333, 0.3534], ["H", 0.1667, 0.6667, 0.3308], ["H", 0.3333, 0.0, 0.3308], ["H", 0.1667, 0.1667, 0.3308], ["H", 0.3333, 0.5, 0.3308], ["H", 0.5, 0.8333, 0.3308], ["H", 0.5, 0.3333, 0.3308], ["H", 0.6667, 0.6667, 0.3308], ["H", 0.8333, 0.0, 0.3308], ["H", 0.6667, 0.1667, 0.3308], ["H", 0.8333, 0.5, 0.3308], ["H", 0.0, 0.8333, 0.3308], ["H", 0.0, 0.3333, 0.3308], ["Si", 0.9989, 0.4942, 0.9985], ["Si", 0.1649, 0.8303, 0.0027], ["Si", 0.0034, 0.0001, 0.0005], ["Si", 0.1636, 0.3244, 0.9983], ["Si", 0.3308, 0.6683, 0.9985], ["Si", 0.3336, 0.1672, 0.0016], ["Si", 0.5021, 0.4961, 0.0012], ["Si", 0.6646, 0.8313, 0.0], ["Si", 0.4941, 0.9953, 0.999], ["Si", 0.6658, 0.3313, 0.0006], ["Si", 0.8368, 0.6685, 0.0009], ["Si", 0.8389, 0.1655, 0.9981], ["C", 0.1644, 0.6617, 0.0135], ["C", 0.3331, 0.9999, 0.014], ["C", 0.168, 0.1652, 0.0144], ["C", 0.3333, 0.499, 0.0103], ["C", 0.4986, 0.8321, 0.0129], ["C", 0.5012, 0.3324, 0.0149], ["C", 0.6676, 0.6646, 0.0133], ["C", 0.8333, 0.9985, 0.0125], ["C", 0.6673, 0.1631, 0.0109], ["C", 0.8338, 0.4994, 0.0123], ["C", 0.9991, 0.8318, 0.0145], ["C", 0.0007, 0.331, 0.0131], ["Si", 0.1661, 0.6649, 0.0532], ["Si", 0.3335, 0.0002, 0.0536], ["Si", 0.1666, 0.1664, 0.0536], ["Si", 0.3328, 0.4998, 0.0523], ["Si", 0.4994, 0.8333, 0.0529], ["Si", 0.5001, 0.3333, 0.054], ["Si", 0.667, 0.6661, 0.0535], ["Si", 0.8334, 0.0005, 0.0528], ["Si", 0.6669, 0.1654, 0.0524], ["Si", 0.8337, 0.5001, 0.053], ["Si", 0.9997, 0.8331, 0.0539], ["Si", 0.0002, 0.3327, 0.0527], ["C", 0.1667, 0.5, 0.0665], ["C", 0.3333, 0.8333, 0.0665], ["C", 0.1667, 1.0, 0.0665], ["C", 0.3333, 0.3333, 0.0665], ["C", 0.5, 0.6667, 0.0665], ["C", 0.5, 0.1667, 0.0665], ["C", 0.6667, 0.5, 0.0665], ["C", 0.8333, 0.8333, 0.0665], ["C", 0.6667, 1.0, 0.0665], ["C", 0.8333, 0.3333, 0.0665], ["C", 0.0, 0.6667, 0.0665], ["C", 0.0, 0.1667, 0.0665], ["Si", 0.1667, 0.5, 0.1066], ["Si", 0.3333, 0.8333, 0.1066], ["Si", 0.1667, 1.0, 0.1066], ["Si", 0.3333, 0.3333, 0.1066], ["Si", 0.5, 0.6667, 0.1066], ["Si", 0.5, 0.1667, 0.1066], ["Si", 0.6667, 0.5, 0.1066], ["Si", 0.8333, 0.8333, 0.1066], ["Si", 0.6667, 1.0, 0.1066], ["Si", 0.8333, 0.3333, 0.1066], ["Si", 0.0, 0.6667, 0.1066], ["Si", 0.0, 0.1667, 0.1066], ["C", 0.1667, 0.6667, 0.1199], ["C", 0.3333, 0.0, 0.1199], ["C", 0.1667, 0.1667, 0.1199], ["C", 0.3333, 0.5, 0.1199], ["C", 0.5, 0.8333, 0.1199], ["C", 0.5, 0.3333, 0.1199], ["C", 0.6667, 0.6667, 0.1199], ["C", 0.8333, 0.0, 0.1199], ["C", 0.6667, 0.1667, 0.1199], ["C", 0.8333, 0.5, 0.1199], ["C", 0.0, 0.8333, 0.1199], ["C", 0.0, 0.3333, 0.1199], ["Si", 0.1667, 0.6667, 0.1598], ["Si", 0.3333, 0.0, 0.1598], ["Si", 0.1667, 0.1667, 0.1598], ["Si", 0.3333, 0.5, 0.1598], ["Si", 0.5, 0.8333, 0.1598], ["Si", 0.5, 0.3333, 0.1598], ["Si", 0.6667, 0.6667, 0.1598], ["Si", 0.8333, 0.0, 0.1598], ["Si", 0.6667, 0.1667, 0.1598], ["Si", 0.8333, 0.5, 0.1598], ["Si", 0.0, 0.8333, 0.1598], ["Si", 0.0, 0.3333, 0.1598], ["C", 1.0, 0.5, 0.173], ["C", 0.1667, 0.8333, 0.173], ["C", 0.0, 0.0, 0.173], ["C", 0.1667, 0.3333, 0.173], ["C", 0.3333, 0.6667, 0.173], ["C", 0.3333, 0.1667, 0.173], ["C", 0.5, 0.5, 0.173], ["C", 0.6667, 0.8333, 0.173], ["C", 0.5, 1.0, 0.173], ["C", 0.6667, 0.3333, 0.173], ["C", 0.8333, 0.6667, 0.173], ["C", 0.8333, 0.1667, 0.173], ["Si", 1.0, 0.5, 0.2131], ["Si", 0.1667, 0.8333, 0.2131], ["Si", 0.0, 0.0, 0.2131], ["Si", 0.1667, 0.3333, 0.2131], ["Si", 0.3333, 0.6667, 0.2131], ["Si", 0.3333, 0.1667, 0.2131], ["Si", 0.5, 0.5, 0.2131], ["Si", 0.6667, 0.8333, 0.2131], ["Si", 0.5, 1.0, 0.2131], ["Si", 0.6667, 0.3333, 0.2131], ["Si", 0.8333, 0.6667, 0.2131], ["Si", 0.8333, 0.1667, 0.2131], ["C", 0.1667, 0.6667, 0.2265], ["C", 0.3333, 0.0, 0.2265], ["C", 0.1667, 0.1667, 0.2265], ["C", 0.3333, 0.5, 0.2265], ["C", 0.5, 0.8333, 0.2265], ["C", 0.5, 0.3333, 0.2265], ["C", 0.6667, 0.6667, 0.2265], ["C", 0.8333, 0.0, 0.2265], ["C", 0.6667, 0.1667, 0.2265], ["C", 0.8333, 0.5, 0.2265], ["C", 0.0, 0.8333, 0.2265], ["C", 0.0, 0.3333, 0.2265], ["H", 0.1667, 0.6667, 0.2491], ["H", 0.3333, 0.0, 0.2491], ["H", 0.1667, 0.1667, 0.2491], ["H", 0.3333, 0.5, 0.2491], ["H", 0.5, 0.8333, 0.2491], ["H", 0.5, 0.3333, 0.2491], ["H", 0.6667, 0.6667, 0.2491], ["H", 0.8333, 0.0, 0.2491], ["H", 0.6667, 0.1667, 0.2491], ["H", 0.8333, 0.5, 0.2491], ["H", 0.0, 0.8333, 0.2491], ["H", 0.0, 0.3333, 0.2491], ["O", 0.8185, 0.6737, 0.6182], ["Si", 0.5339, 0.968, 0.6853], ["O", 0.2121, 0.4928, 0.8761], ["O", 0.5547, 0.9564, 0.6518], ["O", 0.8634, 0.172, 0.9628], ["O", 0.363, 0.7037, 0.8392], ["Al", 0.1158, 0.9831, 0.6375], ["O", 0.0939, 0.7557, 0.8736], ["O", 0.7204, 0.8699, 0.8777], ["N", 0.0134, 0.9933, 0.9647], ["Al", 0.4665, 0.2088, 0.8877], ["Si", 0.344, 0.5581, 0.8527], ["O", 0.3194, 0.6934, 0.964], ["O", 0.7376, 0.108, 0.7958], ["O", 0.2697, 0.5997, 0.79], ["Si", 0.8905, 0.49, 0.7553], ["Si", 0.1184, 0.2555, 0.6796], ["O", 0.8541, 0.1607, 0.6135], ["Al", 0.9168, 0.3331, 0.9405], ["O", 0.1964, 0.8518, 0.7356], ["Si", 0.8911, 0.9273, 0.8855], ["N", 0.8195, 0.5481, 0.7787], ["O", 0.9303, 0.0209, 0.9136], ["O", 0.3577, 0.703, 0.6138], ["O", 0.2616, 0.6407, 0.7097], ["O", 0.9853, 0.4728, 0.6166], ["O", 0.5069, 0.3617, 0.6623], ["O", 0.2513, 0.8375, 0.813], ["O", 0.9241, 0.1267, 0.7591], ["O", 0.0089, 0.2869, 0.658], ["Si", 0.4662, 0.4228, 0.843], ["O", 0.2276, 0.0684, 0.831], ["O", 0.4967, 0.4797, 0.6139], ["O", 0.6055, 0.3475, 0.7192], ["O", 0.178, 0.5644, 0.6565], ["O", 0.1243, 0.0729, 0.742], ["O", 0.5313, 0.4887, 0.9647], ["Si", 0.3102, 0.0123, 0.8096], ["O", 0.2713, 0.0425, 0.8872], ["Si", 0.0217, 0.8503, 0.9528], ["Si", 0.54, 0.1762, 0.7261], ["O", 0.0362, 0.1949, 0.7083], ["N", 0.624, 0.2299, 0.8689], ["O", 0.1265, 0.1429, 0.6571], ["Al", 0.596, 0.4527, 0.6936], ["O", 0.4558, 0.9717, 0.9646], ["Si", 0.5964, 0.7329, 0.6877], ["O", 0.1791, 0.3618, 0.7527], ["O", 0.7828, 0.3517, 0.8221], ["O", 0.0792, 0.7123, 0.6891], ["Si", 0.8705, 0.2228, 0.7769], ["Si", 0.7941, 0.3247, 0.8835], ["O", 0.9841, 0.4768, 0.9645], ["Si", 0.9203, 0.5744, 0.6915], ["Si", 0.1779, 0.8699, 0.8985], ["Si", 0.2436, 0.0202, 0.7448], ["O", 0.3588, 0.1954, 0.9672], ["O", 0.3825, 0.2708, 0.8634], ["Si", 0.5685, 0.0445, 0.7862], ["O", 0.6471, 0.3287, 0.966], ["Al", 0.0129, 0.1777, 0.6284], ["O", 0.2921, 0.8442, 0.9174], ["N", 0.4955, 0.1042, 0.8142], ["Si", 0.8276, 0.7265, 0.6514], ["Si", 0.7776, 0.5, 0.8112], ["O", 0.0678, 0.547, 0.7557], ["Si", 0.1931, 0.1152, 0.8613], ["Si", 0.6521, 0.6948, 0.8833], ["Si", 0.4972, 0.3408, 0.6292], ["Si", 0.2244, 0.7766, 0.7085], ["Si", 0.3083, 0.8319, 0.9515], ["N", 0.5122, 0.5775, 0.8636], ["O", 0.8608, 0.5014, 0.8819], ["O", 0.2705, 0.0371, 0.7783], ["O", 0.6532, 0.8322, 0.6124], ["O", 0.1366, 0.2242, 0.8734], ["O", 0.0152, 0.3456, 0.7941], ["O", 0.4899, 0.8674, 0.7921], ["O", 0.1482, 0.2918, 0.9652], ["O", 0.351, 0.1919, 0.6155], ["O", 0.6252, 0.6516, 0.9159], ["Al", 0.6673, 0.6711, 0.9501], ["O", 0.4912, 0.302, 0.9191], ["O", 0.9249, 0.2985, 0.8711], ["O", 0.7813, 0.2963, 0.9172], ["O", 0.7902, 0.5938, 0.6752], ["O", 0.1602, 0.3266, 0.6125], ["O", 0.3586, 0.8906, 0.6897], ["O", 0.8816, 0.635, 0.8334], ["O", 0.6339, 0.3301, 0.6152], ["O", 0.0083, 0.0194, 0.6126], ["O", 0.1745, 0.887, 0.6157], ["O", 0.9849, 0.8526, 0.6584], ["Si", 0.504, 0.3208, 0.9519], ["O", 0.263, 0.4099, 0.6847], ["Si", 0.3414, 0.7524, 0.8072], ["O", 0.6015, 0.1266, 0.698], ["Si", 0.2842, 0.5708, 0.6811], ["N", 0.157, 0.8265, 0.9664], ["O", 0.6527, 0.8067, 0.9663], ["O", 0.3645, 0.1217, 0.7221], ["O", 0.8485, 0.6989, 0.9638], ["O", 0.8299, 0.3137, 0.7548], ["Si", 0.0789, 0.33, 0.8842], ["Al", 0.5102, 0.7967, 0.6348], ["Al", 0.0116, 0.1432, 0.9432], ["O", 0.8746, 0.5394, 0.7231], ["O", 0.0454, 0.8486, 0.9192], ["O", 0.9066, 0.4443, 0.6716], ["O", 0.711, 0.7732, 0.6617], ["N", 0.5949, 0.4109, 0.8259], ["N", 0.5453, 0.0907, 0.7546], ["Si", 0.6139, 0.2561, 0.8325], ["O", 0.6012, 0.8733, 0.7013], ["O", 0.023, 0.9711, 0.8643], ["Si", 0.9213, 0.6521, 0.8658], ["O", 0.3256, 0.4301, 0.8304], ["Si", 0.0161, 0.4434, 0.6487], ["Si", 0.0735, 0.1916, 0.7421], ["Si", 0.1388, 0.4662, 0.7729], ["O", 0.5738, 0.5971, 0.7051], ["O", 0.0443, 0.3055, 0.9189], ["O", 0.83, 0.7288, 0.8811], ["O", 0.4465, 0.671, 0.6665]]}, "definitions": "The barrier for holes is the channel's valence edge less the insulator's, and that for electrons is the insulator's conduction edge less the channel's. By our own rule, the glass's valence edge passes over one filled level for every 20 anions, which in oxides usually puts it 0.2 to 0.7 eV under the highest, and with nitrogen can put it further. Its conduction edge passes over up to as many empty levels that are spread over fewer than ten atoms.", "run_times": ["r²SCAN and HSE06 on the channel's crystal (8 atoms): 8 s on 16 vCPUs (Intel Xeon).", "melt, quench and vibrations of the glass with PET-MAD, 6 runs (118 atoms): 1,769 to 3,896 s each on 4 vCPUs (AMD EPYC).", "r²SCAN relaxation of the glass in the DFT code, 6 runs (118 atoms): 90 to 330 s each on 16 vCPUs (AMD EPYC, Intel Xeon).", "levels of the glass in the DFT code, once with HSE06 and twice with dielectric-dependent PBE0, 6 runs (118 atoms): 316 to 517 s each on 16 vCPUs (AMD EPYC, Intel Xeon).", "melt and quench of the insulator on the channel with PET-MAD, 10 runs (292 atoms): 755 to 5,074 s each on 16 vCPUs (AMD EPYC, Intel Xeon).", "r²SCAN relaxation of the stack in the DFT code, 10 runs (388 atoms): 154 to 394 s each on 16 vCPUs (AMD EPYC, Intel Xeon)."]}